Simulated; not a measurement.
{"formula": "LaPdGa2Al", "space_group": "I-4m2", "property": "Bader charges", "method": {"name": "r²SCAN, with Bader's analysis of the density", "program": "our DFT code", "known_error": "In our tests on over 100 crystals, our DFT code's and VASP's mean charges of an element differed by 0.01 e in the median, and by about 0.3 e at most, in perchlorates, where our DFT code's match a calculation with all the electrons."}, "notes": ["A Bader charge is not an oxidation state: in a salt it's usually smaller, and in an alloy it also counts how the atoms share the space.", "Our own script averages the atoms' charges, and gives any maximum of the density on a bond between two like atoms of a non-metal or metalloid to those atoms.", "Electrons between the atoms, as in an electride, count as an atom's unless the density has a maximum there."], "structure": {"cell": {"a": 4.247, "c": 10.929}, "sites": [["La", "2a", 0, 0, 0], ["Pd", "2c", 0, 0.5, 0.25], ["Ga", "4e", 0, 0, 0.384], ["Al", "2d", 0, 0.5, 0.75]], "relaxed_in": "r²SCAN", "starting_structure": "a calculated one from the Alexandria database"}, "values": {"mean_charges_e": {"La": 1.49, "Pd": -0.98, "Ga": -0.87, "Al": 1.24}, "mean_basin_volumes_Å3": {"La": 22.4, "Pd": 22.3, "Ga": 21.3, "Al": 11.3}}, "ground_state": {"method": "r²SCAN", "program": "our DFT code", "energy_above_hull_meV_per_atom": 89, "magnetic_order": "none"}, "run_times": {"this_property": ["Our DFT code, r²SCAN single point with Bader charges (5 atoms, 864 k-points): 20 s on 4 vCPUs (AMD EPYC)."]}}